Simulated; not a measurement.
{"formula": "TiGaAl2", "space_group": "I4/mmm", "property": "plasma frequency and Fermi velocity", "method": {"name": "r²SCAN", "program": "The DFT code and BoltzTraP2 26.3.1", "known_error": "In our tests on 28 metals, its plasma frequencies missed the measured ones by 13% in the median and were mostly too high, most of all in the magnets Fe and FeSn, at 1.7 and 2.6 times the measured."}, "notes": ["BoltzTraP2 interpolated the bands from 301 irreducible k-points. The sums over the Fermi surface are at 300 K, without spin–orbit coupling. The plasma frequency is Drude's, unscreened. All electrons are taken to have one mean free path λ, which isn't calculated. Correlations that make electrons heavier are left out."], "structure": {"cell": {"a": 3.793, "c": 8.684}, "sites": [["Ti", "2a", 0, 0, 0], ["Ga", "2b", 0, 0, 0.5], ["Al", "4d", 0, 0.5, 0.25]], "relaxed_in": "r²SCAN", "starting_structure": "a calculated one, made by putting other elements into a structure from the Materials Project or the Crystallography Open Database and relaxing it with the learned potential PET-OMat"}, "values": {"plasma_frequency_eV": 4.62, "rms_fermi_velocity_1e5_m_per_s": 5.96, "resistivity_times_mean_free_path_1e-16_ohm_m2": 14.1, "lowest_plasma_frequency_eV": 4.2, "highest_plasma_frequency_eV": 4.82, "resistivity_times_mean_free_path_along_best_axis_1e-16_ohm_m2": 13.5, "resistivity_times_mean_free_path_along_worst_axis_1e-16_ohm_m2": 15.6}, "ground_state": {"method": "r²SCAN", "program": "dft", "energy_above_hull_meV_per_atom": 0, "magnetic_order": "none"}, "notes_on_the_results": {"notes": ["The plasma frequency is 4.82 eV in the ab plane and 4.20 along c, with a root mean square of 4.62. On their own k-mesh, these sums have 0.36 states per eV and atom at the Fermi level.", "The resistivity times λ is 13.5 × 10⁻¹⁶ Ω m² in the ab plane and 15.6 along c, with a harmonic mean of 14.1."]}, "run_times": {"this_property": ["r²SCAN single point with band energies, 3 runs (4 atoms, 864 k-points): from 6 s (bands at 114 k-points) to 10 s (bands at 320 k-points) on 4 vCPUs (AMD EPYC), summing to 25 s.", "BoltzTraP2, band interpolation and Boltzmann transport, 2 runs (4 atoms, 3 bands): 5 s (114 irreducible k-points) and 5 s (301 irreducible k-points) on 4 vCPUs (Intel Xeon).", "Together these used 2.3 vCPU-minutes."]}}